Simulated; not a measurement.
{"formula": "ZnAlSbTe", "space_group": "R3m", "property": "point defect", "of": {"defect": "Mg on Al's site"}, "method": {"name": "HSE06 supercell at one k-point, with the atoms held where r²SCAN+rVV10 left them after a search in PBEsol, and corrected for its size", "program": "VASP 6.6.1, with our DFT code for the band gap and the permittivities, and pydefect 0.10.1 for the correction", "known_error": "Only two deep acceptors' levels were checked, which were 0.06 and 0.13 eV deeper than measured."}, "notes": ["Charges from +1 to −1 were calculated, in a supercell of 48 atoms whose images lie 11.5 Å apart. There, at one mean-value k-point, away from Γ, VASP relaxed eight defect structures with PBEsol, and then, with r²SCAN+rVV10, the best at each charge that the defect held. A relaxation stops, often at its first step in the second functional, once it is predicted to gain under 4 meV more in the first or 8 meV in the second, and that gain is counted. One that runs out of steps may have up to 50 meV left. The size correction (after Kumagai and Oba) uses a static permittivity of 11.0 to 11.2 by axis.", "Only the nearest neighbours are listed, so longer bonds may be left out.", "A shallow level's depth isn't the hybrid's own, since the model takes its mass and permittivity from the study in r²SCAN.", "The remaining notes are on the crystal's structure and ground state.", "The gap in r²SCAN+rVV10 is typically 20 to 30% too narrow, by our tests.", "With spin–orbit coupling a gap in r²SCAN+rVV10 is usually too narrow, so it needn't be nearer the real one than the gap without."], "caution": "Some of these results are doubtful; see the notes after them.", "structure": {"cell": {"a": 4.33, "c": 21.197}, "sites": [["Zn", "3a", 0, 0, 0], ["Al", "3a", 0, 0, 0.4969], ["Sb", "3a", 0, 0, 0.1229], ["Te", "3a", 0, 0, 0.6225]], "relaxed_in": "r²SCAN+rVV10", "starting_structure": "a calculated one from the Alexandria database"}, "values": {"host_band_gap_eV": 2.05, "stable_charges": [0, -1], "transition_levels": [{"charges": "0/-1", "above_valence_band_eV": 0.05, "below_conduction_band_eV": 2.0, "kind": "shallow acceptor"}]}, "ground_state": {"method": "r²SCAN+rVV10", "program": "our DFT code", "energy_above_hull_meV_per_atom": 9, "magnetic_order": "none"}, "notes_on_the_results": {"notes": ["VASP then ran HSE06 on two of the defect's structures and on the perfect cell, with the atoms held. Those are the states that were stable in r²SCAN or might become so, and the hybrid hasn't tested any other charge. The valence-band top is the perfect cell's highest level, moved by r²SCAN's step from its k-point to the true top, and the gap of 2.1 eV is HSE06's by our DFT code. These values leave out spin–orbit coupling, which narrows the ground state's gap by 0.22 eV.", "As the Fermi level rises through the gap, the defect's charge goes from 0 to −1. (0/−1) is shallow: no deeper state of its hole was found, and a hydrogen-like model with a calculated band mass of 0.49 free-electron masses binds it by roughly 0.054 eV. No positive state was found to be stable in the gap.", "Counting from the valence-band top, the study from r²SCAN+rVV10's energies, in the same gap, has (0/−1) shallow, about 0.054 eV from the valence-band top by a hydrogen-like model.", "At a charge of −1, it has 3 Sb at 2.72 Å and 1 Te at 2.73 Å, where Al had 3 Sb at 2.64 Å and 1 Te at 2.66 Å.", "In HSE06 some of the charge is in a band at a charge of 0, so that state is left out.", "These further numbers aren't settled. A state at a charge of 0 isn't counted, since some of the charge is in a band. If it is counted, then by HSE06's own states, at 0 and −1, (0/−1) lies 0.19 eV above the valence-band top. The energy of so spread a hole depends on the cell. At its one k-point, the perfect crystal's highest filled level lies 0.15 eV below the valence-band top, and the hole gains up to 0.10 eV by exchange with itself."]}, "run_times": {"this_property": ["Our DFT code, r²SCAN single point, 2 runs (4 atoms): 4 s (108 k-points) and 7 s (392 k-points) on 4 vCPUs (Intel Xeon 6975P-C).", "Our DFT code, r²SCAN single point with band energies, 3 runs (4 atoms): from 6 s (196 k-points, bands at 4 k-points) to 7 s (108 k-points, bands at 9 k-points) on 4 vCPUs, summing to 20 s.", "Our DFT code, HSE06 single point (4 atoms, 108 k-points): 27 s on 16 vCPUs (AMD EPYC).", "Our DFT code, r²SCAN DFPT Γ-point phonons, permittivity and Born charges with their ground state (4 atoms, 196 k-points, further k-points of its own for the field's response): 30 s on 16 vCPUs (AMD EPYC).", "pydefect, finite-size charge corrections, 8 runs: 2 s each on 4 vCPUs (AMD EPYC), summing to 16 s.", "Its runs, timed or not, include those on the perfect crystal, and the semilocal search for the defect's structures."]}}